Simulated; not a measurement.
{"property": "XPS core-level shifts at a defect", "host": "monoclinic HfO₂", "formula": "HfO2", "space_group": "P2_1/c", "defect": "C on a site of O", "symbol": "C_O(-2)", "charge": -2, "series": ["Core-level shifts of C in monoclinic HfO₂", "Core-level shifts of the host's atoms around a guest on a site of O in monoclinic HfO₂"], "method": "Every value is calculated by DFT, and not measured, in the plane-wave PAW program VASP 6.6.1. The cell has 144 sites, on a lattice from r²SCAN in our DFT code, with one mean-value k-point, a cutoff of 410 eV and the PAW files C, Hf_sv_GW and O. The start is the lowest state of this charge in an earlier search of many sites, shapes and spins, in r²SCAN and HSE06. Its relaxation is in the meta-GGA r²SCAN, as a closed shell. That state's bonds, charges and core levels are used to choose at most three atoms, within 5.5 Å of the defect. On that structure, r²SCAN, the screened hybrid HSE06 and the GGA PBEsol give each one's binding energy as the difference of two total energies (ΔSCF), without and with a whole core hole. Its electron leaves the cell, the valence electrons relax, and the atoms and the other core electrons are held. The hole has no spin, and there is no spin–orbit coupling. Such an energy holds a constant of the PAW file, so only its shift is given, from a reference in the same supercell. Our own code aligns each cell with the perfect one by its far atoms' core levels, and takes out the potential of a charged defect's images, as Kumagai and Oba's point charges (Phys. Rev. B 89, 195205) in the crystal's calculated static permittivity. Bader charges are from critic2, with the smooth valence density summed in the whole density's basins, so they can differ from all-electron ones. The warm-ups start from neutral atoms' density, which in a charged cell draws a harmless warning from VASP's mixer (BRMIX).", "definitions": "A positive shift is to a higher binding energy. It's that between two peaks of one sample, with one Fermi level, in the limit of few defects. A defect that moves the Fermi level also moves all the peaks together, which isn't counted. A charged defect's own potential is counted, with no screening by free carriers or by a nearby defect of the other sign. The initial-state part is from the Kohn–Sham core level in the ground state, and the screening part is the rest, which is negative where the electrons screen the hole better than at the reference. The final state is the one that an SCF with a closed shell reached, and there are no satellites, widths or intensities. Few atoms lie beside a dilute defect, so a shift doesn't show that its peak could be seen. A small v is a vacancy.", "lab_check": "This method missed its lab check, whose mark was a mean miss of 25%. On 36 shifts of a host's atom with one or two known bonds changed, r²SCAN's mean miss was 0.63 eV, or 56% of the measured shifts' mean size (59% in HSE06 and 52% in PBEsol). Of the 34 that were measured at 0.3 eV or more, it gave 33 the right sign and 1 almost no shift, but it gave the smaller shift of Si–H in silicon the wrong sign. All are lines of O, C, Si, Ge or As, so no metal's line was checked, and none was measured at a lone defect in a bulk crystal. They are of the same bond at a surface, at an interface or in a film, where its strain, screening and charge differ. Our shift was too large in 13 of the 14 where our defect was charged (mostly O–H), and too small in 15 of the 22 where it was neutral. On 6 shifts between two forms of a guest, mostly in heavily doped or implanted samples, r²SCAN's mean miss was 2.55 eV (89%), with every sign right. Most of that miss is from two shifts in SiO₂ between forms of opposite charge, which it made about 2.5 times too large.", "known_error": "In our tests in r²SCAN, a cell about twice as large moved 35 shifts at 16 charged defects by a mean 0.02 eV (1.5% of their mean size) and at most 0.08, and 12 shifts at 6 neutral ones by a mean 0.04 eV (6%) and at most 0.15, at a deep defect in silicon. A cutoff of 600 eV with harder PAW files for the light elements moved 20 shifts by a mean 0.01 eV (0.7%). Like atoms' core levels in the perfect cells differ by up to 0.04 eV, and mostly by under 0.01, so a shift of under 0.1 eV means little. Searching 61 defects again, with three times the random moves, found a lower state at 7 of their 183 stable charges (4%).", "notes": ["In our tests on a few gas molecules, this PAW file for Hf, with its frozen core, made Hf 4f shifts from the HfO₂ molecule's line about 0.3 eV (19%) larger than all-electron ΔSCF's in PySCF."], "lines": [{"line": "C 1s", "atom": "C1", "which": "the defect's own C", "neighbours_in_r²SCAN": "4 Hf at 2.10 to 2.15 Å and 2 O at 2.63 to 2.68 Å", "Bader_charge_in_r²SCAN_e": -1.83, "against": "the line of C_i(+4) in the same crystal", "shift_eV": {"r²SCAN": -12.44, "HSE06": -12.58, "PBEsol": -11.68}, "agreement_between_methods": "The three methods agree on the sign. They span 0.90 eV, or 7% of their mean size.", "parts_in_r²SCAN_eV": {"initial_state": -10.94, "screening": -1.5}, "alignment_and_images_included_in_r²SCAN_eV": -1.14, "reference_sites_in_r²SCAN": [{"neighbours": "4 O at 1.39 to 1.43 Å and 4 Hf at 2.61 to 2.81 Å", "Bader_charge_e": 2.1}]}, {"line": "Hf 4f", "atom": "Hf2", "which": "the Hf whose bonds the defect changes most, or one of several such, which is on or near a site of its own, 2.1 Å from the nearest part of the defect", "neighbours_in_r²SCAN": "6 O at 2.08 to 2.31 Å and 1 C at 2.10 Å", "Bader_charge_in_r²SCAN_e": 2.49, "against": "the line of Hf in the perfect crystal", "shift_eV": {"r²SCAN": -1.48, "HSE06": -1.52, "PBEsol": -1.37}, "agreement_between_methods": "The three methods agree on the sign. They span 0.15 eV, or 10% of their mean size.", "parts_in_r²SCAN_eV": {"initial_state": -1.14, "screening": -0.34}, "alignment_and_images_included_in_r²SCAN_eV": -0.35, "reference_sites_in_r²SCAN": [{"neighbours": "7 O at 2.04 to 2.25 Å", "Bader_charge_e": 2.65}]}, {"line": "O 1s", "atom": "O6", "which": "of the O at and around the defect, the one with the largest initial-state shift, which is on or near a site of its own, 2.6 Å from the nearest part of the defect", "neighbours_in_r²SCAN": "3 Hf at 1.99 to 2.17 Å", "Bader_charge_in_r²SCAN_e": -1.29, "against": "the line of O on the same kind of site in the perfect crystal", "shift_eV": {"r²SCAN": -0.77, "HSE06": -0.8, "PBEsol": -0.72}, "shift_from_the_mean_line_of_all_its_sites_eV": {"r²SCAN": -1.02, "HSE06": -1.06, "PBEsol": -0.96}, "agreement_between_methods": "The three methods agree on the sign. They span 0.08 eV, or 10% of their mean size.", "parts_in_r²SCAN_eV": {"initial_state": -0.69, "screening": -0.08}, "alignment_and_images_included_in_r²SCAN_eV": -0.35, "reference_sites_in_r²SCAN": [{"share": 0.5, "neighbours": "4 Hf at 2.14 to 2.25 Å", "Bader_charge_e": -1.35, "shift_from_the_mean_eV": 0.24}, {"is_this_atom's": true, "share": 0.5, "neighbours": "3 Hf at 2.04 to 2.14 Å", "Bader_charge_e": -1.29, "shift_from_the_mean_eV": -0.24}]}], "structure_in_r²SCAN": {"shape": "One C lies on a 4-fold site of O, with 4 Hf at 2.10 to 2.15 Å and 2 O at 2.63 to 2.68 Å. The site of O that holds C is of kind 1 of 2, which has 4 Hf at 2.14 to 2.25 Å in the perfect crystal.", "largest_force_eV_per_Å": 0.02, "triplet_above_the_closed_shell_at_this_structure_and_k_point_eV": 3.26, "nearest_and_most_shifted_atoms": {"columns": "atom, x, y and z (Å from the defect's middle), Bader charge (e), and initial-state shift (eV; C 1s, Hf 4f and O 1s) from its own site in the perfect crystal, or for one of the defect's own atoms from its reference", "rows": ["C1 0.000 0.000 0.000 -1.83 -10.94", "Hf2 0.606 1.428 1.408 +2.49 -1.14", "Hf3 -1.531 -1.077 0.973 +2.49 -1.14", "Hf4 1.013 -1.482 -1.127 +2.51 -1.03", "Hf5 -1.095 1.000 -1.557 +2.51 -1.08", "O6 -2.446 -0.413 -0.877 -1.29 -0.69", "O7 -0.538 2.621 -0.212 -1.35 -0.60", "O8 0.455 -0.093 -2.686 -1.35 -0.52", "O9 -0.462 -0.076 2.717 -1.35 -0.50", "O10 -0.512 -2.755 -0.171 -1.35 -0.53", "O11 2.388 0.378 1.740 -1.30 -0.45", "O12 2.845 -0.514 -0.916 -1.29 -0.40", "O13 1.871 -2.280 0.713 -1.29 -0.49", "O14 -2.790 0.363 1.770 -1.30 -0.51", "O15 1.825 2.955 0.704 -1.30 -0.46", "O16 2.270 2.123 -1.907 -1.30 -0.35", "O17 -3.312 -2.250 0.698 -1.30 -0.54", "O18 2.241 -3.103 -1.893 -1.30 -0.63"]}, "references": {"C_i(+4)": "One C lies between the sites, with 4 O at 1.39 to 1.43 Å and 4 Hf at 2.61 to 2.81 Å. Of the host's other atoms, these have drawn apart: Hf–O from 2.14 to 2.90 Å, O–Hf from 2.16 to 2.97 Å and Hf–O from 2.14 to 2.81 Å."}, "primitive_cell_Å": ["5.1136 0.0000 -0.0068", "0.0000 5.1816 0.0000", "-0.8647 0.0000 5.2237"], "supercell_matrix": [[-1, 2, -1], [1, 2, 1], [2, -1, -1]], "nearest_image_Å": 12.4}, "run_times": ["r²SCAN relaxation in VASP, with core levels and a triplet's single point, 2 runs (144 to 145 atoms): 564 to 844 s each on 16 vCPUs (AMD EPYC).", "r²SCAN relaxation of the perfect cell in VASP, with core levels and Bader charges (144 atoms): 341 s on 16 vCPUs (AMD EPYC).", "r²SCAN single point in VASP, and its Bader charges in critic2, 3 runs (144 to 145 atoms): 246 to 274 s each on 16 vCPUs (AMD EPYC).", "r²SCAN single points without a core hole and with each, in VASP, from a semilocal warm-up, 4 runs (144 to 145 atoms): 415 to 1,235 s each on 16 vCPUs (AMD EPYC).", "HSE06 single point without a core hole, in VASP, from a semilocal warm-up, 3 runs (144 to 145 atoms): 1,096 to 2,085 s each on 16 vCPUs (AMD EPYC, Intel Xeon).", "HSE06 single point with a core hole, in VASP, from a semilocal warm-up, 7 runs (144 to 145 atoms): 1,254 to 1,915 s each on 16 vCPUs (AMD EPYC, Intel Xeon).", "PBEsol single points without a core hole and with each, in VASP, from a semilocal warm-up, 4 runs (144 to 145 atoms): 272 to 682 s each on 16 vCPUs (AMD EPYC).", "PBEsol single point without a core hole, in VASP, from a semilocal warm-up (144 atoms): 222 s on 16 vCPUs (AMD EPYC)."]}